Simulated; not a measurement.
{"material": "amorphous Ti₈₉Ta₁₁ oxide", "family": "optical oxide films and glasses", "design": {"base": "Ti", "second": "Ta", "second_percent": 11, "third": null, "third_percent": 0, "fourth": null, "fourth_percent": 0}, "nominal_atomic_percent": {"O": 67.27, "Ta": 3.6, "Ti": 29.13}, "method": "One cell of this glass, which learned potentials quenched from the melt and DFT then relaxed. One cell's values scatter about the glass's. Springs kept the hot anions from pairing. So fast a quench leaves more disorder than a real glass has, and the composition may really crystallise or unmix. VASP then calculated the cells in r²SCAN+rVV10 at one k-point, without spin. A cell counts as relaxed if no force is over 0.15 eV/Å. A learned potential proposes how the ions follow a strain or a field, and directions in which it slides are pinned. That can leave one cell's modulus a fifth too high. The moduli are Voigt's averages, an upper bound. Neighbours are counted within 1.32 times the cation's usual distance to its three nearest anions, and their means are over the cations. The mean bond length averages each kind of bond's median. The formation energy is from the elements' crystals and molecules, whose runs had their own cutoff and k-meshes, with no correction. The electrons' responses are plain r²SCAN's. The spectrum is of independent electrons on a finer mesh, with the empty bands raised by HSE06's shift. Tauc's line is fitted where α is 30,000 to 200,000 per cm, and no gap is given where it ends well below the cells' lowest transitions. The index is at 633 nm, from ε∞ in a finite field, with that spectrum's dispersion.", "check_against_measurements": {"summary": "Against measurements on dense films and bulk glasses of oxides and oxynitrides, this method's mean error, and its root-mean-square error in a change, were: density 1% low and 5% (45 cases); Young's modulus 18% low and 21% (29 cases); index 1% high and 3% (34 cases); dielectric constant κ 3% low and 37% (76 cases); Tauc gap 13% low and 23% (31 cases, and 1 with no value). Over amorphous materials of all sorts, they were 1% high and 2% for 50 bond lengths, and 1% high and 13% for 53 coordination numbers. No formation energy or thermal conductivity was compared.", "properties": {"density": {"bar": "met", "least_change_taken_as_resolved": "12%"}, "Young's modulus": {"bar": "missed, with an error in a change of 21% (23% among films), against a bar of 11% and 64% for predicting no change", "least_change_taken_as_resolved": "26%"}, "refractive index": {"bar": "missed, with an error in a change of 4.1% among films, against a bar of 3.5% and 19% for predicting no change", "least_change_taken_as_resolved": "7%"}, "dielectric constant κ": {"bar": "missed, with an error in a change of 37% (45% among films), against a bar of 15% and 90% for predicting no change", "least_change_taken_as_resolved": "57%"}, "Tauc gap": {"bar": "missed, with an error in a change of 23%, against a bar of 9% and 39% for predicting no change", "least_change_taken_as_resolved": "26%"}, "mean bond length": {"bar": "missed, with an error in a change of 2.7% among films, against a bar of 2% and 22% for predicting no change", "least_change_taken_as_resolved": "4%"}, "mean coordination number": {"bar": "missed, with an error in a change of 13% (15% among films), against a bar of 10% and 69% for predicting no change", "least_change_taken_as_resolved": "17%"}}}, "atoms_in_the_cell": {"O": 68, "Ta": 4, "Ti": 29}, "density_g_per_cm3": 4.605, "youngs_modulus_gpa": 129.228, "mean_coordination": 5.697, "mean_bond_length_angstrom": 1.948, "formation_energy_ev_per_atom": -3.263, "static_dielectric_constant": 28.478, "refractive_index": 2.413, "tauc_gap_ev": 4.145, "bulk_modulus_gpa": 105.677, "shear_modulus_gpa": 49.849, "electronic_dielectric_constant": 5.474, "hse06_gap_between_levels_at_gamma_ev": 4.232, "failures": [], "structure_from_the_learned_potential": {"cubic_cell_side_angstrom": 10.487, "positions_angstrom": {"O": [[1.995, 0.228, 5.793], [2.861, 4.406, 8.396], [5.276, 6.502, 1.713], [4.408, 4.415, 3.186], [2.505, 1.89, 2.943], [3.921, 3.733, 6.06], [6.206, 1.391, 10.03], [0.792, 9.092, 3.975], [0.503, 3.371, 9.643], [6.908, 3.566, 6.303], [5.557, 9.069, 9.179], [7.381, 4.806, 0.692], [6.218, 5.809, 4.312], [1.96, 9.846, 2.116], [2.907, 5.673, 0.362], [0.867, 0.982, 0.468], [9.96, 4.992, 1.0], [1.338, 6.945, 2.068], [5.212, 3.871, 0.804], [5.729, 9.306, 1.445], [6.882, 0.876, 7.346], [8.484, 6.405, 9.125], [3.797, 0.682, 0.555], [4.086, 6.235, 6.558], [5.408, 3.557, 8.658], [7.486, 8.164, 3.298], [9.339, 7.72, 1.434], [9.537, 2.559, 6.498], [2.304, 5.532, 4.502], [6.325, 9.512, 5.25], [5.462, 1.747, 5.043], [7.179, 7.618, 0.478], [4.229, 1.275, 7.565], [8.023, 1.075, 4.77], [1.547, 2.075, 7.441], [7.202, 0.557, 2.284], [7.244, 3.386, 3.069], [0.772, 6.117, 9.604], [8.433, 5.75, 6.276], [1.574, 7.644, 6.091], [8.21, 2.518, 0.602], [5.07, 1.872, 2.44], [9.933, 2.328, 2.125], [8.071, 5.738, 2.671], [2.634, 7.491, 8.56], [3.487, 8.491, 0.338], [0.929, 8.714, 0.229], [4.931, 6.376, 9.436], [2.88, 3.261, 0.241], [9.897, 10.221, 6.149], [6.311, 7.292, 7.231], [3.836, 10.192, 4.046], [7.991, 9.226, 7.912], [4.003, 9.047, 6.812], [9.631, 1.085, 9.198], [8.465, 8.219, 5.637], [8.036, 3.724, 8.709], [1.344, 3.028, 5.167], [0.794, 5.033, 6.924], [10.098, 4.299, 3.572], [10.054, 6.853, 4.26], [1.726, 4.182, 2.227], [0.37, 1.104, 4.067], [4.201, 7.434, 4.181], [2.04, 0.005, 8.904], [10.133, 7.703, 7.507], [8.019, 10.122, 0.003], [9.528, 10.029, 2.016]], "Ta": [[8.172, 7.265, 7.494], [7.87, 10.235, 6.077], [5.307, 2.607, 6.676], [9.359, 0.948, 0.692]], "Ti": [[0.811, 1.664, 9.181], [6.8, 3.313, 9.987], [4.064, 4.522, 9.719], [8.597, 6.318, 0.467], [0.9, 5.743, 3.427], [0.033, 8.327, 5.491], [5.535, 0.651, 1.141], [8.496, 3.959, 6.986], [6.837, 10.287, 8.982], [7.761, 9.02, 1.735], [4.577, 7.357, 7.847], [2.081, 7.273, 10.36], [3.644, 3.155, 1.978], [2.392, 10.117, 0.317], [2.077, 0.154, 3.771], [1.262, 4.57, 0.259], [1.15, 6.688, 7.651], [0.348, 1.426, 5.898], [0.843, 2.823, 3.36], [0.426, 8.588, 2.108], [8.816, 3.866, 2.03], [2.107, 3.785, 6.765], [7.91, 6.679, 4.265], [6.099, 5.07, 2.388], [6.695, 1.741, 3.636], [4.168, 5.739, 4.744], [4.63, 8.974, 5.023], [5.288, 7.75, 0.39], [2.968, 0.065, 7.328]]}}, "structure_relaxed_by_dft": {"cubic_cell_side_angstrom": 10.488, "positions_angstrom": {"O": [[1.999, 0.245, 5.8], [2.864, 4.424, 8.392], [5.27, 6.497, 1.716], [4.405, 4.397, 3.185], [2.499, 1.893, 2.943], [3.936, 3.731, 6.064], [6.21, 1.394, 10.026], [0.795, 9.098, 3.971], [0.52, 3.38, 9.639], [6.917, 3.569, 6.31], [5.57, 9.076, 9.172], [7.371, 4.812, 0.698], [6.224, 5.793, 4.312], [1.958, 9.863, 2.111], [2.888, 5.681, 0.373], [0.859, 0.987, 0.458], [9.949, 4.995, 0.999], [1.326, 6.95, 2.08], [5.214, 3.861, 0.808], [5.718, 9.307, 1.455], [6.882, 0.88, 7.336], [8.498, 6.406, 9.131], [3.793, 0.707, 0.54], [4.097, 6.241, 6.555], [5.405, 3.563, 8.666], [7.48, 8.157, 3.298], [9.34, 7.724, 1.443], [9.531, 2.548, 6.525], [2.317, 5.523, 4.498], [6.319, 9.508, 5.246], [5.468, 1.746, 5.049], [7.171, 7.62, 0.486], [4.23, 1.268, 7.583], [8.036, 1.065, 4.749], [1.543, 2.087, 7.446], [7.218, 0.548, 2.267], [7.235, 3.375, 3.053], [0.777, 6.122, 9.591], [8.432, 5.746, 6.286], [1.598, 7.648, 6.074], [8.207, 2.533, 0.617], [5.072, 1.847, 2.445], [9.944, 2.326, 2.122], [8.072, 5.735, 2.663], [2.632, 7.512, 8.555], [3.485, 8.506, 0.315], [0.926, 8.724, 0.226], [4.911, 6.387, 9.451], [2.88, 3.273, 0.242], [9.903, 10.215, 6.151], [6.315, 7.297, 7.251], [3.836, 10.173, 4.04], [8.002, 9.228, 7.904], [4.008, 9.046, 6.807], [9.602, 1.115, 9.207], [8.464, 8.222, 5.632], [8.027, 3.716, 8.722], [1.344, 3.022, 5.175], [0.808, 5.04, 6.907], [10.094, 4.293, 3.573], [10.055, 6.845, 4.277], [1.72, 4.189, 2.231], [0.363, 1.106, 4.073], [4.209, 7.414, 4.166], [2.034, 0.01, 8.898], [10.147, 7.689, 7.481], [8.023, 10.112, 10.488], [9.538, 10.034, 2.018]], "Ta": [[8.185, 7.268, 7.501], [7.875, 10.23, 6.069], [5.32, 2.597, 6.695], [9.351, 0.959, 0.699]], "Ti": [[0.794, 1.669, 9.177], [6.79, 3.31, 10.005], [4.055, 4.531, 9.724], [8.587, 6.333, 0.48], [0.911, 5.736, 3.428], [0.038, 8.322, 5.489], [5.531, 0.645, 1.131], [8.498, 3.96, 7.006], [6.849, 10.288, 8.978], [7.761, 9.028, 1.74], [4.583, 7.364, 7.848], [2.063, 7.279, 10.349], [3.642, 3.145, 1.987], [2.398, 10.124, 0.307], [2.081, 0.154, 3.772], [1.258, 4.577, 0.276], [1.173, 6.69, 7.631], [0.346, 1.424, 5.91], [0.831, 2.818, 3.367], [0.427, 8.603, 2.111], [8.815, 3.87, 2.04], [2.116, 3.781, 6.757], [7.911, 6.679, 4.267], [6.104, 5.059, 2.372], [6.694, 1.73, 3.633], [4.184, 5.719, 4.744], [4.63, 8.95, 5.015], [5.278, 7.751, 0.407], [2.977, 0.049, 7.33]]}}, "run_times": ["melt and quench on the learned potential PET-MAD-S 1.6, 5 runs (101 atoms): 3,330 to 7,803 s each on 4 vCPUs (AMD EPYC, Intel Xeon).", "r²SCAN+rVV10 relaxation in VASP, 6 runs (97 to 101 atoms): 778 to 4,799 s each on 16 vCPUs (AMD EPYC, Intel Xeon).", "r²SCAN response to a field in VASP, 4 runs (97 to 101 atoms): 1,308 to 1,742 s each on 16 vCPUs (AMD EPYC, Intel Xeon).", "r²SCAN+rVV10 force constants in VASP, 4 runs (97 to 101 atoms): 912 to 1,273 s each on 16 vCPUs (AMD EPYC, Intel Xeon).", "r²SCAN+rVV10 elastic constants in VASP, 6 runs (97 to 101 atoms): 1,169 to 4,273 s each on 16 vCPUs (AMD EPYC, Intel Xeon).", "HSE06 levels in VASP, 4 runs (97 to 101 atoms): 273 to 363 s each on 16 vCPUs (AMD EPYC).", "r²SCAN optical spectrum in VASP, 4 runs (97 to 101 atoms): 526 to 764 s each on 16 vCPUs (AMD EPYC, Intel Xeon).", "melt and quench on the learned potential PET-MAD-S 1.6 (with VASP's single points, to correct its pressure) (97 atoms): 4,240 s on 4 vCPUs (Intel Xeon)."]}